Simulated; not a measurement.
{"formula": "KBi4F13", "space_group": "I-4", "property": "point defect", "of": {"defect": "K vacancy"}, "method": {"name": "r²SCAN supercell at one k-point, searched from several starting structures in PBEsol, corrected for its size, and set against HSE06's band edges", "program": "VASP 6.6.1, with our DFT code for the band edges and the permittivity, and pydefect 0.10.1 for the correction", "known_error": "This sort of defect wasn't checked systematically, but donors' levels deeper than 0.1 eV were 0.4 eV from measured ones on average, and anion vacancies' 0.6 eV, and localised holes were up to 0.8 eV too deep; formation energies were 0.5 eV off for Schottky and Frenkel pairs, nearly all in halides, and a like calculation of neutral oxygen vacancies was 0.8 eV off."}, "notes": ["Charges from +1 to −1 were calculated, in a supercell of 72 atoms whose images lie 11.1 Å apart. There, at one mean-value k-point, away from Γ, VASP relaxed seven defect structures with PBEsol, and then, with r²SCAN, the best at each charge that the defect held. A relaxation stops, often at its first step in the second functional, once it is predicted to gain under 4 meV more in the first or 8 meV in the second, and that gain is counted. One that runs out of steps may have up to 50 meV left. The size correction (after Kumagai and Oba) uses a static permittivity of 19 to 31 by axis.", "In such a compound of Bi, HSE06's gap may be too wide as well as too narrow, and the levels' depths err with it. The edges' error also passes into the formation energies of charged states, and of those with a shallow or localised carrier.", "The remaining notes are on the crystal's structure and ground state.", "Without spin–orbit coupling, the gap in r²SCAN of a compound of Pb, Bi or Po can be far wider than the real one, as it is in PbTe and Bi₂Te₃.", "With spin–orbit coupling a gap in r²SCAN is usually too narrow, so it needn't be nearer the real one than the gap without."], "caution": "Some of these results are doubtful; see the notes after them.", "structure": {"cell": {"a": 9.131, "c": 6.227}, "sites": [["K", "2a", 0, 0, 0], ["Bi", "8g", 0.0552, 0.2998, 0.5072], ["F", "2c", 0, 0.5, 0.25], ["F", "8g", 0.0636, 0.3579, 0.893], ["F", "8g", 0.0879, 0.8561, 0.6723], ["F", "8g", 0.118, 0.7664, 0.2759]], "relaxed_in": "r²SCAN", "starting_structure": "a guess, made by putting other elements into another crystal's structure, and relaxing or resizing it with learned potentials"}, "values": {"host_band_gap_eV": 6.61, "stable_charges": [0, -1], "further_charges_may_be_stable": true, "transition_levels": [{"charges": "0/-1", "above_valence_band_eV": 1.25, "below_conduction_band_eV": 5.35, "kind": "hole localised at the defect"}], "formation_energy_with_fermi_level_at_valence_band_top_eV": {"0": 1.03, "-1": 2.28}, "formation_energy_with_fermi_level_in_mid_gap_eV": -1.02, "growth_for_these_energies": {"favours_the_defect": "most", "chemical_potentials_from_elements_at_0_K_eV": {"K": -5.49}, "in_equilibrium_with": ["F₂ gas at 1000 K and 1 bar", "solid BiF₃ from the Materials Project"]}, "opposite_growth": {"chemical_potentials_from_elements_at_0_K_eV": {"K": -2.73}, "in_equilibrium_with": ["elemental Bi", "solid KBiF₄ (structure by analogy)"], "adds_to_formation_energy_eV": 2.76}, "unpaired_electrons": {"0": 1, "-1": 0}, "capture_of_a_carrier": {"charge_before": 0, "captures": "electron", "zero_phonon_line_eV": 5.35, "relaxation_energy_eV": 2.76, "mean_phonon_energy_meV": 43, "huang_rhys_factor": 64.5, "classical_barrier_to_nonradiative_capture_eV": 0.61, "emission_peak_if_radiative_eV": 2.59, "emission_width_at_300_K_eV": 0.98}}, "ground_state": {"method": "r²SCAN", "program": "our DFT code", "energy_above_hull_meV_per_atom": 0, "magnetic_order": "none"}, "notes_on_the_results": {"notes": ["Aligned by the mean electrostatic potential, HSE06's valence-band top lies 0.66 eV below r²SCAN's, and its conduction-band bottom 0.25 eV above r²SCAN's, whose gap is 5.69 eV with the supercell's settings. These values leave out spin–orbit coupling, which narrows the ground state's gap by 0.80 eV. Unless it is said below, a deep level stays put while those edges move, so its depth changes by that edge's shift.", "At the level (0/−1) the hole is localised on a pair of F that were 2.62 Å apart. Its energy is taken from the orbital that it empties, in the distorted cell with that orbital filled, since r²SCAN would spread it out, and moves with the valence-band top from r²SCAN to HSE06. It isn't known whether the defect can turn positive, since no starting structure put a second hole into the first one's distortion.", "At a charge of −1, its 8 nearest F (at first 2.56 to 2.94 Å away) move about 0.05 Å outwards. At a charge of 0 the defect has the localised hole. It is shared by two F, which close from 2.62 to 2.00 Å and hold 61% and 37% of its orbital.", "At a charge of 0 the defect can capture an electron from the conduction-band bottom, which frees 5.35 eV. The atoms then move, by 8.4 amu^½ Å in mass-weighted distance, and give 2.76 eV to phonons, so the emission peaks at 2.59 eV. Of that relaxation, 0.54 eV is the correction for the cell's size, mostly for the ions' polarisation beyond it. The motion and its forces are only those within the cell. By the forces that set off that motion, the phonons' mean energy is 43 meV, and so the Huang–Rhys factor is 64. That makes the band 0.81 eV wide at half its height in the cold, and 0.98 eV at 300 K. The two states' parabolas cross 0.61 eV up, which is the classical barrier to capture without light. Any error in HSE06's gap passes into these energies. Stiff modes rule the phonons' mean energy, so the Huang–Rhys factor is a lower bound. The electron is taken from its band's edge, though by this method it first traps itself in this crystal, by 1.45 eV, which would lower the zero-phonon line by as much. In our tests in GaN, this method's emission peaks were 0.15 to 0.9 eV too low.", "These further numbers aren't settled. A state at a charge of +1 isn't counted, since this method can't put a further, loosely held hole on the same footing as the trapped first one. If it is counted, then by r²SCAN's own states, at +1, 0 and −1, without the trapped one, (+1/0) lies 0.07 eV above the valence-band top. A carrier in a wide orbital is counted from its band edge there, and moves with it from r²SCAN to HSE06. The energy of so spread a hole depends on the cell. At its one k-point, the perfect crystal's highest filled level lies 0.04 eV below the valence-band top.", "By this method a hole also traps itself in the perfect crystal, by 1.06 eV, so no more than the rest of its depth binds it to the defect.", "F₂ is taken as no richer than at 1000 K and 1 bar, and all else is at 0 K. With the Fermi level less than 4.32 eV below the conduction-band bottom its energy is below zero, so it would form until it had pushed the Fermi level back."]}, "run_times": {"this_property": ["Our DFT code, HSE06 single point with band energies (18 atoms, 3×3×3 k-mesh, bands at 3 k-points): 64 s on 16 vCPUs (Intel Xeon).", "Our DFT code, r²SCAN single point with band energies (18 atoms, 5×5×5 k-mesh, bands at 4 k-points): 26 s on 4 vCPUs (Intel Xeon).", "Our DFT code, r²SCAN DFPT Γ-point phonons, permittivity and Born charges with their ground state (18 atoms, 32 k-points, further k-points of its own for the field's response): 33 s on 16 vCPUs (AMD EPYC).", "pydefect, finite-size charge corrections, 15 runs: 2 to 4 s each on 4 vCPUs, summing to 35 s.", "Its runs, timed or not, include those on the perfect crystal, and any on an element, but not those behind its hull of competing phases."]}}